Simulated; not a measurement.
{"formula": "Sr2PdPt4Sn3", "space_group": "P-4m2", "property": "band gap", "method": {"name": "HSE06, without phonons or spin–orbit coupling", "program": "dft", "known_error": "In our tests HSE06 closed several narrow gaps, of up to 0.3 eV, and an optical one of 0.75 eV. A zero can also be false where the real crystal has a lower symmetry."}, "values": {"band_gap_eV": 0.0, "band_gap_with_spin_orbit_eV": null}, "structure": {"cell": {"a": 4.405, "c": 11.43}, "sites": [["Sr", "2g", 0, 0.5, 0.239], ["Pd", "1a", 0, 0, 0], ["Pt", "1c", 0.5, 0.5, 0.5], ["Pt", "1d", 0, 0, 0.5], ["Pt", "2g", 0, 0.5, 0.8587], ["Sn", "1b", 0.5, 0.5, 0], ["Sn", "2g", 0, 0.5, 0.6304]], "relaxed_in": "r²SCAN", "starting_structure": "a calculated one from the Alexandria database"}, "ground_state": {"method": "r²SCAN", "program": "dft", "energy_above_hull_meV_per_atom": 65, "band_gap_eV": 0.0, "band_gap_with_spin_orbit_eV": 0.0, "magnetic_order": "none"}, "notes_on_the_results": {"notes": ["HSE06 with spin–orbit coupling wasn't run, since so plain a metal would have no gap with it either."]}, "run_times": {"this_property": ["HSE06 single point with band energies (10 atoms, 72 k-points, bands at 5 k-points): 44 s on 16 vCPUs (AMD EPYC)."]}}